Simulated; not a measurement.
{"formula": "C14H17NO3S", "space_group": "P2_1", "property": "spin–orbit splittings at the band edges", "method": {"name": "r²SCAN with spin–orbit coupling", "program": "dft", "known_error": "In our tests on 11 semiconductors with no atom heavier than tellurium, r²SCAN's split-off energies were typically 5% under the measured ones (in Carrier and Wei, arXiv:cond-mat/0403409), while its gaps are usually too narrow, and its spin splittings have had only one test against measurement (Sakano et al., arXiv:1205.3005)."}, "notes": ["The bands, and so the gap, were made self-consistent with spin–orbit coupling, with no atom moved.", "Coordinates of k are in the reciprocal axes of the conventional cell.", "The remaining notes are on the crystal's structure and ground state.", "In a crystal of molecules, the gap in r²SCAN+rVV10 was typically 35 to 45% narrower than by G₀W₀ in our tests."], "structure": {"cell": {"a": 5.592, "b": 8.842, "c": 13.007, "beta": 97.5}, "sites": [["C", "2a", 0.0373, 0, 0.227], ["C", "2a", 0.1053, 0.1832, 0.0976], ["C", "2a", 0.1273, 0.66, 0.9538], ["C", "2a", 0.1954, 0.4756, 0.8223], ["C", "2a", 0.1883, 0.1038, 0.1872], ["C", "2a", 0.215, 0.7468, 0.0503], ["C", "2a", 0.2247, 0.0016, 0.8192], ["C", "2a", 0.275, 0.555, 0.9125], ["C", "2a", 0.273, 0.8092, 0.68], ["C", "2a", 0.3226, 0.4583, 0.3721], ["C", "2a", 0.35, 0.9419, 0.7326], ["C", "2a", 0.4013, 0.3252, 0.4214], ["C", "2a", 0.396, 0.75, 0.603], ["C", "2a", 0.4481, 0.5161, 0.2955], ["H", "2a", 0.0379, 0.9633, 0.8124], ["H", "2a", 0.1156, 0.7505, 0.7003], ["H", "2a", 0.1268, 0.334, 0.5132], ["H", "2a", 0.1369, 0.7028, 0.117], ["H", "2a", 0.1611, 0.8654, 0.0425], ["H", "2a", 0.1652, 0.5173, 0.3922], ["H", "2a", 0.2222, 0.2656, 0.0672], ["H", "2a", 0.2262, 0.1249, 0.82], ["H", "2a", 0.2078, 0.1566, 0.4854], ["H", "2a", 0.3136, 0.397, 0.7894], ["H", "2a", 0.3153, 0.9614, 0.8939], ["H", "2a", 0.3693, 0.1218, 0.2261], ["H", "2a", 0.3359, 0.6457, 0.564], ["H", "2a", 0.3824, 0.2692, 0.5726], ["H", "2a", 0.4109, 0.7409, 0.0683], ["H", "2a", 0.3873, 0.6212, 0.258], ["H", "2a", 0.457, 0.5368, 0.9507], ["O", "2a", 0.0166, 0.7545, 0.3343], ["O", "2a", 0.0698, 0.9898, 0.4293], ["O", "2a", 0.4022, 0.8897, 0.3446], ["N", "2a", 0.271, 0.2657, 0.5026], ["S", "2a", 0.1405, 0.8995, 0.3419]], "relaxed_in": "r²SCAN+rVV10", "starting_structure": "a measured one from the Crystallography Open Database"}, "values": {"r²SCAN_gap_without_the_coupling_eV": 4.45, "r²SCAN_gap_with_the_coupling_eV": 4.45, "valence_top_at": "near k = (0.5, 0, −0.33)", "conduction_bottom_at": "zone-boundary point k = (0.5, 0, 0)", "valence_spin_splitting_meV": 0, "valence_spin_splitting_coefficient_α_eV_Å": "under 0.05", "conduction_spin_splitting_meV": 0, "conduction_spin_splitting_coefficient_α_eV_Å": "under 0.05"}, "ground_state": {"method": "r²SCAN+rVV10", "program": "dft", "energy_above_hull_meV_per_atom": 142, "magnetic_order": "none"}, "notes_on_the_results": {"notes": ["Without the coupling, neither edge is a threefold level that lies clear of the other bands, so no split-off energy is given.", "Spins at the valence edge: the band's two branches lie within 1 meV of each other. Near the zone-boundary point k = (0.5, 0, −0.5) they have no splitting that is linear in k, or one with a coefficient under 0.05 eV Å.", "Spins at the conduction edge: the band's two branches lie within 1 meV of each other. Near the zone-boundary point k = (0.5, 0, 0) they have no splitting that is linear in k, or one with a coefficient under 0.05 eV Å."]}, "run_times": {"this_property": ["r²SCAN single point, 2 runs (72 atoms): 6 s (16 k-points) and 25 s (72 k-points) on 16 vCPUs (AMD EPYC).", "r²SCAN single point with band energies, 2 runs (72 atoms, 16 k-points): 26 s (bands at 54 k-points) and 36 s (bands at 21 k-points) on 16 vCPUs.", "r²SCAN+SOC single point with band energies (72 atoms, 16 k-points, with a search for the band edges over many further k-points): 1.8 min on 16 vCPUs (AMD EPYC).", "Together these used 53 vCPU-minutes."]}}